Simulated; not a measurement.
{"material": "amorphous TiO₂ on SiGe", "family": "amorphous insulators on silicon, germanium and other cubic channels", "design": {"channel": "SiGe", "host": "Ti", "guest": null, "share": 0.2, "nitrogen": 0}, "what": "one periodic stack of amorphous TiO₂ and SiGe(001), with two interfaces", "formula": "Ti40Ge44O96Si44", "method": "A stack is periodic, with two abrupt interfaces on SiGe(001), and has no native oxide, interlayer, hydrogen or fixed charge. The insulator has just enough extra anions to take the electrons of the faces' cut bonds. The channel is an unstrained, ordered cell of eight atoms, and not a random alloy. The insulator was melted and quenched between the faces by the learned potential PET-MAD, with every mass set to 25 u, under restraints that keep the channel whole, its back bonds free of anions, the anions apart and the film unpolarised. Then r²SCAN relaxed it for up to about eight steps at one k-point, with the channel's inner planes held, and lined up the two sides by the potentials at their atoms. The insulator's edges are medians over 6 cells of the glass alone, which PET-MAD quenched and r²SCAN relaxed. They are from PBE0 with 1/ε∞ of exact exchange, in one snapshot of PET-MAD's zero-point and 300 K vibrations. The channel's edges are HSE06's at r²SCAN's lattice, with the valence edge raised as spin–orbit coupling raises r²SCAN's. The code is our DFT code, but for the channel's lattice and spin–orbit shift and the glass's ε∞, which are VASP's.", "check_against_measurements": {"summary": "This method failed its check, against internal photoemission from one group on 12 channels and photoemission from seven groups on silicon. Between channels, a change in the insulator's conduction edge over the channel's valence edge was 0.68 eV off (root mean square), where 0.5 was allowed and predicting no change gives 0.70. A change of insulator was 0.69 eV off for electrons, against 0.64, and 0.87 for holes, against 0.92. Without silica, both were about twice as far off as predicting no change. Against internal photoemission, the conduction edges of insulators other than silica lay 0.5 eV too low on silicon, on average, and 0.5 eV too high on germanium. Barriers for holes were 0.7 eV too high on average, and Al₂O₃'s and HfO₂'s on silicon 0.9 to 2.3 eV too high. Nine of the alloy channels weren't compared, SiGe among them. The channel's gap, which the barrier for electrons subtracts, is unchecked, as are the density, the permittivity and the bonds.", "properties": {}}, "caveats": ["The potential feels no long-range field, and it sets where the ions near the interface end up, and so the interface's dipole. Melting eight pairs again in r²SCAN moved their mean barriers by up to 0.7 eV, and the standard errors leave that out.", "A stack has a gap if r²SCAN gives it over 0.3 eV at its one k-point. The others are averaged in, and the mean is unsound if they are the majority.", "By our own rule, a cell is partly crystallised if its cations' strongest Bragg peak is over half a perfect crystal's. Glassy ones have 0.15 to 0.4 of it, and some lie between.", "The hybrid's gaps of these glasses can miss those of real films by about 2 eV either way. Silica's is 9.9 eV against a measured 8.9 (Afanas'ev and Stesmans, 2000)."], "this_stack": {"electron_barrier_ev": 0.379, "hole_barrier_ev": 3.401, "r2scan_gap_at_one_k_point_ev": 0.433}, "mean_of_all_stacks": {"electron_barrier_ev": 0.527, "hole_barrier_ev": 3.253, "percent_with_a_gap": 90.0}, "partly_crystallised": false, "strongest_bragg_peak_of_the_cations": 0.351, "mean_atom_of_the_channel_faces": {"bonds_to_insulator_anions": 2.062, "bonds_to_insulator_cations": 0.0, "bonds_along_the_face": 0.0, "share_with_under_four_bonds": 0.0}, "largest_force_left_ev_angstrom": 0.086, "quench_ps": 14.4, "structure_from_learned_potential": {"lattice_angstrom": [[11.106, 0.0, 0.0], [0.0, 11.106, 0.0], [0.0, 0.0, 30.442]], "sites_fractional": [["Si", 0.0339, 0.0203, 0.4597], ["Ge", 0.2468, 0.2317, 0.4598], ["Si", 0.9934, 0.4742, 0.4484], ["Ge", 0.2598, 0.7678, 0.4521], ["Si", 0.4879, 0.9548, 0.4577], ["Ge", 0.7767, 0.2773, 0.4624], ["Si", 0.5288, 0.5138, 0.4588], ["Ge", 0.7295, 0.7353, 0.4532], ["Si", 0.1269, 0.3594, 0.408], ["Ge", 0.3936, 0.1181, 0.4155], ["Si", 0.1234, 0.8846, 0.4085], ["Ge", 0.3803, 0.6154, 0.4131], ["Si", 0.6268, 0.375, 0.4123], ["Ge", 0.8838, 0.1215, 0.4158], ["Si", 0.6161, 0.8664, 0.406], ["Ge", 0.8857, 0.6275, 0.4105], ["Si", 0.9992, 0.2427, 0.3645], ["Ge", 0.2545, 0.008, 0.3656], ["Si", 0.0049, 0.7539, 0.365], ["Ge", 0.2468, 0.4976, 0.3662], ["Si", 0.5058, 0.2488, 0.3672], ["Ge", 0.7476, 0.0021, 0.3674], ["Si", 0.4962, 0.7413, 0.3635], ["Ge", 0.75, 0.5028, 0.3658], ["Si", 0.1223, 0.125, 0.3192], ["Ge", 0.3778, 0.375, 0.3192], ["Si", 0.1223, 0.625, 0.3192], ["Ge", 0.3778, 0.875, 0.3192], ["Si", 0.6223, 0.125, 0.3192], ["Ge", 0.8778, 0.375, 0.3192], ["Si", 0.6223, 0.625, 0.3192], ["Ge", 0.8778, 0.875, 0.3192], ["Si", 0.0027, 0.0, 0.2736], ["Ge", 0.2472, 0.25, 0.2736], ["Si", 0.0027, 0.5, 0.2736], ["Ge", 0.2472, 0.75, 0.2736], ["Si", 0.5027, 0.0, 0.2736], ["Ge", 0.7472, 0.25, 0.2736], ["Si", 0.5027, 0.5, 0.2736], ["Ge", 0.7472, 0.75, 0.2736], ["Si", 0.1223, 0.375, 0.228], ["Ge", 0.3778, 0.125, 0.228], ["Si", 0.1223, 0.875, 0.228], ["Ge", 0.3778, 0.625, 0.228], ["Si", 0.6223, 0.375, 0.228], ["Ge", 0.8778, 0.125, 0.228], ["Si", 0.6223, 0.875, 0.228], ["Ge", 0.8778, 0.625, 0.228], ["Si", 0.0027, 0.25, 0.1824], ["Ge", 0.2472, 0.0, 0.1824], ["Si", 0.0027, 0.75, 0.1824], ["Ge", 0.2472, 0.5, 0.1824], ["Si", 0.5027, 0.25, 0.1824], ["Ge", 0.7472, 0.0, 0.1824], ["Si", 0.5027, 0.75, 0.1824], ["Ge", 0.7472, 0.5, 0.1824], ["Si", 0.1223, 0.125, 0.1368], ["Ge", 0.3778, 0.375, 0.1368], ["Si", 0.1223, 0.625, 0.1368], ["Ge", 0.3778, 0.875, 0.1368], ["Si", 0.6223, 0.125, 0.1368], ["Ge", 0.8778, 0.375, 0.1368], ["Si", 0.6223, 0.625, 0.1368], ["Ge", 0.8778, 0.875, 0.1368], ["Si", 0.0061, 0.9991, 0.0922], ["Ge", 0.2478, 0.2524, 0.0888], ["Si", 0.0018, 0.5048, 0.0877], ["Ge", 0.2409, 0.7579, 0.09], ["Si", 0.4995, 0.9991, 0.0921], ["Ge", 0.7478, 0.2517, 0.0909], ["Si", 0.5009, 0.4985, 0.0908], ["Ge", 0.754, 0.743, 0.0921], ["Si", 0.1192, 0.3768, 0.0413], ["Ge", 0.3803, 0.1218, 0.0443], ["Si", 0.1006, 0.8676, 0.0433], ["Ge", 0.3827, 0.637, 0.0482], ["Si", 0.6137, 0.3648, 0.0446], ["Ge", 0.89, 0.1325, 0.0482], ["Si", 0.6211, 0.8663, 0.0515], ["Ge", 0.8857, 0.6398, 0.0387], ["Si", 0.0199, 0.2294, 0.9951], ["Ge", 0.2198, 0.0166, 0.0032], ["Si", 0.9073, 0.7829, 0.9731], ["Ge", 0.2545, 0.5156, 0.0027], ["Si", 0.5381, 0.202, 0.9982], ["Ge", 0.7489, 0.0003, 0.0134], ["Si", 0.5307, 0.73, 0.0015], ["Ge", 0.7254, 0.5102, 0.002], ["Ti", 0.9235, 0.9066, 0.8405], ["Ti", 0.0967, 0.6224, 0.532], ["O", 0.9669, 0.3087, 0.8614], ["O", 0.1239, 0.9586, 0.7655], ["O", 0.0353, 0.0027, 0.5914], ["O", 0.123, 0.1334, 0.9807], ["Ti", 0.4482, 0.3995, 0.7554], ["Ti", 0.4764, 0.9565, 0.7208], ["O", 0.3515, 0.0532, 0.7221], ["Ti", 0.1481, 0.7161, 0.9205], ["Ti", 0.8363, 0.3402, 0.9138], ["O", 0.09, 0.6204, 0.8773], ["Ti", 0.3051, 0.2016, 0.6999], ["Ti", 0.4991, 0.8136, 0.6335], ["O", 0.0864, 0.5218, 0.4846], ["O", 0.8043, 0.2911, 0.7036], ["O", 0.2908, 0.9694, 0.9533], ["O", 0.1826, 0.7335, 0.5006], ["O", 0.9, 0.0748, 0.842], ["Ti", 0.8123, 0.646, 0.8879], ["O", 0.5226, 0.1817, 0.5435], ["O", 0.6803, 0.7405, 0.7468], ["Ti", 0.02, 0.6242, 0.6855], ["Ti", 0.5417, 0.3459, 0.6389], ["Ti", 0.7148, 0.1352, 0.6931], ["O", 0.8115, 0.8323, 0.5856], ["O", 0.4866, 0.8095, 0.9596], ["O", 0.3049, 0.2812, 0.5111], ["Ti", 0.406, 0.9015, 0.9211], ["O", 0.9371, 0.5345, 0.5548], ["Ti", 0.9613, 0.2245, 0.8087], ["Ti", 0.7306, 0.1145, 0.839], ["O", 0.8971, 0.4946, 0.891], ["O", 0.7736, 0.6933, 0.8202], ["O", 0.8815, 0.4, 0.4697], ["O", 0.9944, 0.1963, 0.6604], ["O", 0.749, 0.4191, 0.9527], ["O", 0.4879, 0.0389, 0.898], ["O", 0.597, 0.0863, 0.7261], ["Ti", 0.3613, 0.4125, 0.9106], ["O", 0.612, 0.618, 0.9853], ["Ti", 0.9462, 0.9061, 0.5586], ["O", 0.1896, 0.6158, 0.9632], ["O", 0.6357, 0.1985, 0.6361], ["O", 0.4857, 0.4469, 0.5029], ["O", 0.2145, 0.5705, 0.5672], ["Ti", 0.3813, 0.7004, 0.8508], ["Ti", 0.5754, 0.5034, 0.8498], ["O", 0.6079, 0.3506, 0.749], ["O", 0.359, 0.2611, 0.8715], ["O", 0.7584, 0.8048, 0.5039], ["O", 0.3464, 0.2602, 0.768], ["Ti", 0.8572, 0.665, 0.5879], ["O", 0.2889, 0.7858, 0.8962], ["O", 0.525, 0.6542, 0.8164], ["O", 0.0577, 0.9584, 0.6837], ["Ti", 0.9698, 0.9733, 0.7331], ["O", 0.8234, 0.0207, 0.7011], ["O", 0.1325, 0.121, 0.4735], ["O", 0.4843, 0.2342, 0.95], ["O", 0.7449, 0.049, 0.56], ["O", 0.9463, 0.3528, 0.7712], ["O", 0.6244, 0.365, 0.5785], ["O", 0.9789, 0.135, 0.7511], ["O", 0.3372, 0.0088, 0.8245], ["Ti", 0.6394, 0.6119, 0.7046], ["O", 0.868, 0.599, 0.644], ["O", 0.928, 0.7347, 0.712], ["O", 0.4982, 0.5601, 0.7269], ["O", 0.871, 0.8071, 0.8802], ["Ti", 0.6336, 0.7795, 0.8024], ["O", 0.6581, 0.6048, 0.8883], ["O", 0.3729, 0.8726, 0.4702], ["O", 0.9066, 0.8619, 0.7806], ["Ti", 0.867, 0.6857, 0.7669], ["O", 0.8331, 0.6794, 0.9466], ["O", 0.3588, 0.4352, 0.968], ["O", 0.0846, 0.9144, 0.8523], ["O", 0.691, 0.9498, 0.8313], ["O", 0.4042, 0.7895, 0.7071], ["Ti", 0.3421, 0.6388, 0.7133], ["O", 0.5176, 0.8993, 0.7793], ["Ti", 0.6637, 0.1945, 0.57], ["Ti", 0.0042, 0.281, 0.7134], ["Ti", 0.7929, 0.4342, 0.5586], ["Ti", 0.1701, 0.5799, 0.7813], ["O", 0.1004, 0.6838, 0.6395], ["Ti", 0.8248, 0.4338, 0.665], ["Ti", 0.2747, 0.2927, 0.8198], ["O", 0.7591, 0.2814, 0.5223], ["O", 0.4851, 0.835, 0.863], ["Ti", 0.756, 0.3799, 0.768], ["O", 0.5643, 0.8427, 0.5796], ["O", 0.0035, 0.7501, 0.5587], ["O", 0.9464, 0.2764, 0.9518], ["O", 0.5351, 0.3863, 0.8919], ["O", 0.3321, 0.5747, 0.6595], ["O", 0.9866, 0.4494, 0.6891], ["O", 0.448, 0.4237, 0.8126], ["Ti", 0.4959, 0.9888, 0.8334], ["O", 0.4327, 0.3081, 0.6867], ["O", 0.9714, 0.958, 0.5015], ["Ti", 0.2504, 0.6552, 0.617], ["O", 0.2395, 0.1376, 0.6501], ["O", 0.5603, 0.1487, 0.8317], ["O", 0.0355, 0.8065, 0.9487], ["O", 0.267, 0.6913, 0.8077], ["O", 0.1676, 0.4318, 0.819], ["O", 0.7265, 0.5813, 0.569], ["Ti", 0.4388, 0.3285, 0.5432], ["Ti", 0.0688, 0.453, 0.8718], ["O", 0.1625, 0.6486, 0.7234], ["O", 0.2988, 0.5007, 0.7516], ["O", 0.7831, 0.5336, 0.7336], ["O", 0.526, 0.9506, 0.6621], ["O", 0.6503, 0.461, 0.6639], ["O", 0.1443, 0.1812, 0.8179], ["O", 0.782, 0.2195, 0.7967], ["O", 0.4108, 0.3618, 0.6006], ["O", 0.6456, 0.1054, 0.9869], ["O", 0.8321, 0.908, 0.975], ["O", 0.7146, 0.2156, 0.8904], ["O", 0.5761, 0.9726, 0.4987], ["O", 0.7049, 0.4467, 0.8204], ["O", 0.6283, 0.616, 0.4692], ["Ti", 0.5281, 0.2119, 0.8918], ["O", 0.9996, 0.6063, 0.7851], ["Ti", 0.1751, 0.0087, 0.8156], ["O", 0.3878, 0.5613, 0.8827], ["Ti", 0.0877, 0.0735, 0.6434], ["O", 0.188, 0.4029, 0.9052], ["O", 0.1635, 0.2787, 0.7163], ["Ti", 0.6726, 0.9045, 0.5432], ["O", 0.6045, 0.7005, 0.6578], ["O", 0.8401, 0.3684, 0.6107], ["O", 0.3439, 0.7839, 0.6117]]}, "structure_after_r2scan": {"lattice_angstrom": [[11.106, 0.0, 0.0], [0.0, 11.106, 0.0], [0.0, 0.0, 30.442]], "sites_fractional": [["Si", 0.0304, 0.0229, 0.4576], ["Ge", 0.2384, 0.2315, 0.4587], ["Si", 0.9914, 0.4809, 0.4491], ["Ge", 0.2628, 0.7775, 0.4508], ["Si", 0.4853, 0.962, 0.4538], ["Ge", 0.7784, 0.2857, 0.4603], ["Si", 0.5265, 0.5173, 0.4595], ["Ge", 0.7248, 0.7367, 0.4526], ["Si", 0.1214, 0.3615, 0.4086], ["Ge", 0.389, 0.125, 0.4148], ["Si", 0.1224, 0.8862, 0.408], ["Ge", 0.3772, 0.618, 0.4146], ["Si", 0.6261, 0.3802, 0.4127], ["Ge", 0.8816, 0.1267, 0.4154], ["Si", 0.6149, 0.8667, 0.405], ["Ge", 0.8825, 0.6311, 0.411], ["Si", 0.9987, 0.244, 0.3637], ["Ge", 0.2542, 0.0082, 0.3649], ["Si", 0.0049, 0.7544, 0.3645], ["Ge", 0.246, 0.498, 0.3664], ["Si", 0.5063, 0.2512, 0.3667], ["Ge", 0.7475, 0.0022, 0.3666], ["Si", 0.4945, 0.74, 0.3633], ["Ge", 0.7504, 0.5035, 0.3653], ["Si", 0.1223, 0.125, 0.3192], ["Ge", 0.3778, 0.375, 0.3192], ["Si", 0.1223, 0.625, 0.3192], ["Ge", 0.3778, 0.875, 0.3192], ["Si", 0.6223, 0.125, 0.3192], ["Ge", 0.8778, 0.375, 0.3192], ["Si", 0.6223, 0.625, 0.3192], ["Ge", 0.8778, 0.875, 0.3192], ["Si", 0.0027, 0.0, 0.2736], ["Ge", 0.2472, 0.25, 0.2736], ["Si", 0.0027, 0.5, 0.2736], ["Ge", 0.2472, 0.75, 0.2736], ["Si", 0.5027, 0.0, 0.2736], ["Ge", 0.7472, 0.25, 0.2736], ["Si", 0.5027, 0.5, 0.2736], ["Ge", 0.7472, 0.75, 0.2736], ["Si", 0.1223, 0.375, 0.228], ["Ge", 0.3778, 0.125, 0.228], ["Si", 0.1223, 0.875, 0.228], ["Ge", 0.3778, 0.625, 0.228], ["Si", 0.6223, 0.375, 0.228], ["Ge", 0.8778, 0.125, 0.228], ["Si", 0.6223, 0.875, 0.228], ["Ge", 0.8778, 0.625, 0.228], ["Si", 0.0027, 0.25, 0.1824], ["Ge", 0.2472, 0.0, 0.1824], ["Si", 0.0027, 0.75, 0.1824], ["Ge", 0.2472, 0.5, 0.1824], ["Si", 0.5027, 0.25, 0.1824], ["Ge", 0.7472, 0.0, 0.1824], ["Si", 0.5027, 0.75, 0.1824], ["Ge", 0.7472, 0.5, 0.1824], ["Si", 0.1223, 0.125, 0.1368], ["Ge", 0.3778, 0.375, 0.1368], ["Si", 0.1223, 0.625, 0.1368], ["Ge", 0.3778, 0.875, 0.1368], ["Si", 0.6223, 0.125, 0.1368], ["Ge", 0.8778, 0.375, 0.1368], ["Si", 0.6223, 0.625, 0.1368], ["Ge", 0.8778, 0.875, 0.1368], ["Si", 0.0068, 0.9988, 0.0924], ["Ge", 0.2477, 0.2518, 0.089], ["Si", 0.0008, 0.5062, 0.0872], ["Ge", 0.2402, 0.7584, 0.0907], ["Si", 0.4972, 0.9999, 0.0924], ["Ge", 0.7472, 0.2515, 0.0912], ["Si", 0.4999, 0.498, 0.0906], ["Ge", 0.7524, 0.7431, 0.092], ["Si", 0.1161, 0.374, 0.0412], ["Ge", 0.3762, 0.1191, 0.0433], ["Si", 0.0957, 0.8613, 0.0436], ["Ge", 0.3787, 0.6349, 0.0474], ["Si", 0.6119, 0.3622, 0.0443], ["Ge", 0.8867, 0.1297, 0.0482], ["Si", 0.6164, 0.8649, 0.052], ["Ge", 0.8804, 0.6379, 0.0372], ["Si", 0.0151, 0.2275, 0.9956], ["Ge", 0.2128, 0.0118, 0.0051], ["Si", 0.8957, 0.7744, 0.9728], ["Ge", 0.2521, 0.5085, 0.0027], ["Si", 0.5371, 0.1989, 0.9993], ["Ge", 0.7464, 0.995, 0.0146], ["Si", 0.5262, 0.7301, 0.0017], ["Ge", 0.7203, 0.5072, 0.0016], ["Ti", 0.9242, 0.9036, 0.8352], ["Ti", 0.1055, 0.6343, 0.5288], ["O", 0.9577, 0.3054, 0.8586], ["O", 0.1142, 0.9623, 0.7597], ["O", 0.0229, 0.0003, 0.5868], ["O", 0.1179, 0.1304, 0.9822], ["Ti", 0.4374, 0.3916, 0.7492], ["Ti", 0.4667, 0.9527, 0.7184], ["O", 0.3428, 0.0502, 0.719], ["Ti", 0.1386, 0.7079, 0.9212], ["Ti", 0.8298, 0.3366, 0.9132], ["O", 0.0798, 0.6153, 0.8772], ["Ti", 0.2934, 0.1989, 0.6963], ["Ti", 0.4922, 0.8142, 0.6289], ["O", 0.092, 0.5354, 0.4816], ["O", 0.7938, 0.2873, 0.6993], ["O", 0.284, 0.9639, 0.9544], ["O", 0.1871, 0.7498, 0.5008], ["O", 0.8901, 0.0706, 0.838], ["Ti", 0.8039, 0.6436, 0.8845], ["O", 0.521, 0.179, 0.5397], ["O", 0.6657, 0.736, 0.7414], ["Ti", 0.0085, 0.616, 0.6807], ["Ti", 0.531, 0.341, 0.6329], ["Ti", 0.7028, 0.1315, 0.6892], ["O", 0.8067, 0.8223, 0.586], ["O", 0.481, 0.8071, 0.9589], ["O", 0.3001, 0.2798, 0.5097], ["Ti", 0.3946, 0.8964, 0.9207], ["O", 0.9622, 0.5274, 0.5562], ["Ti", 0.9535, 0.2232, 0.8057], ["Ti", 0.7223, 0.114, 0.8377], ["O", 0.8863, 0.4913, 0.888], ["O", 0.7605, 0.6932, 0.8155], ["O", 0.8845, 0.411, 0.4788], ["O", 0.9837, 0.1918, 0.6564], ["O", 0.7424, 0.4175, 0.9512], ["O", 0.4728, 0.0364, 0.8961], ["O", 0.5884, 0.085, 0.7241], ["Ti", 0.3489, 0.4133, 0.9076], ["O", 0.6078, 0.6176, 0.9862], ["Ti", 0.9292, 0.908, 0.5543], ["O", 0.1826, 0.6087, 0.9636], ["O", 0.6245, 0.1944, 0.6331], ["O", 0.4807, 0.4491, 0.5031], ["O", 0.2243, 0.5809, 0.5645], ["Ti", 0.3659, 0.7013, 0.8481], ["Ti", 0.5608, 0.5018, 0.8466], ["O", 0.5967, 0.3465, 0.7457], ["O", 0.3484, 0.2583, 0.8706], ["O", 0.7565, 0.8106, 0.5037], ["O", 0.3346, 0.2554, 0.7636], ["Ti", 0.8606, 0.6642, 0.5844], ["O", 0.2773, 0.7798, 0.8962], ["O", 0.5094, 0.6521, 0.8125], ["O", 0.046, 0.9534, 0.6784], ["Ti", 0.9606, 0.9721, 0.7286], ["O", 0.8129, 0.0182, 0.6979], ["O", 0.1292, 0.1193, 0.4751], ["O", 0.4896, 0.2293, 0.9499], ["O", 0.742, 0.0445, 0.5595], ["O", 0.9359, 0.3513, 0.7678], ["O", 0.6016, 0.3607, 0.5775], ["O", 0.9663, 0.1342, 0.7478], ["O", 0.3317, 0.0121, 0.8189], ["Ti", 0.63, 0.6043, 0.6993], ["O", 0.8552, 0.5913, 0.64], ["O", 0.9181, 0.7249, 0.7085], ["O", 0.489, 0.5541, 0.7219], ["O", 0.8737, 0.7997, 0.8741], ["Ti", 0.6189, 0.7741, 0.7966], ["O", 0.6475, 0.6009, 0.8835], ["O", 0.3729, 0.8817, 0.4703], ["O", 0.8984, 0.8606, 0.7758], ["Ti", 0.8547, 0.6781, 0.7632], ["O", 0.8196, 0.6789, 0.9424], ["O", 0.3516, 0.4297, 0.9651], ["O", 0.0837, 0.9203, 0.8463], ["O", 0.6736, 0.9516, 0.8302], ["O", 0.391, 0.7869, 0.7075], ["Ti", 0.3326, 0.6358, 0.7098], ["O", 0.5079, 0.8974, 0.7769], ["Ti", 0.6607, 0.1982, 0.5659], ["Ti", 0.9923, 0.2766, 0.7095], ["Ti", 0.8304, 0.4352, 0.5473], ["Ti", 0.1586, 0.5772, 0.7775], ["O", 0.0849, 0.6791, 0.6339], ["Ti", 0.815, 0.4222, 0.6561], ["Ti", 0.2757, 0.2986, 0.8166], ["O", 0.7551, 0.278, 0.5199], ["O", 0.4683, 0.8335, 0.8611], ["Ti", 0.7457, 0.3767, 0.7649], ["O", 0.5547, 0.8414, 0.5753], ["O", 0.9939, 0.7511, 0.5529], ["O", 0.9416, 0.2757, 0.952], ["O", 0.5218, 0.385, 0.8891], ["O", 0.3228, 0.574, 0.6553], ["O", 0.9732, 0.4431, 0.6843], ["O", 0.4285, 0.4108, 0.8093], ["Ti", 0.4893, 0.9888, 0.8325], ["O", 0.4186, 0.3072, 0.6858], ["O", 0.9621, 0.9591, 0.4982], ["Ti", 0.2422, 0.6616, 0.6151], ["O", 0.2287, 0.1321, 0.6467], ["O", 0.5515, 0.1493, 0.8314], ["O", 0.0246, 0.7971, 0.9484], ["O", 0.2494, 0.6894, 0.8057], ["O", 0.1599, 0.4319, 0.816], ["O", 0.7457, 0.57, 0.5573], ["Ti", 0.4332, 0.3261, 0.5416], ["Ti", 0.0587, 0.4507, 0.8683], ["O", 0.1504, 0.6409, 0.7189], ["O", 0.2915, 0.5009, 0.7489], ["O", 0.7717, 0.5324, 0.7337], ["O", 0.5229, 0.945, 0.6606], ["O", 0.6453, 0.4557, 0.6602], ["O", 0.1357, 0.1849, 0.8136], ["O", 0.7724, 0.2206, 0.7952], ["O", 0.3918, 0.3467, 0.5994], ["O", 0.644, 0.1018, 0.9889], ["O", 0.8235, 0.9011, 0.9751], ["O", 0.7092, 0.2133, 0.8894], ["O", 0.5745, 0.9819, 0.4952], ["O", 0.6884, 0.4438, 0.8164], ["O", 0.6252, 0.6199, 0.4717], ["Ti", 0.5168, 0.2104, 0.8912], ["O", 0.9889, 0.6042, 0.7836], ["Ti", 0.1707, 0.0167, 0.8091], ["O", 0.3772, 0.5605, 0.8788], ["Ti", 0.077, 0.0698, 0.6388], ["O", 0.1775, 0.3999, 0.9021], ["O", 0.1517, 0.2771, 0.7127], ["Ti", 0.6618, 0.9095, 0.5389], ["O", 0.5882, 0.6942, 0.6534], ["O", 0.8332, 0.3576, 0.6025], ["O", 0.3325, 0.7943, 0.6125]]}, "definitions": "The barrier for holes is the channel's valence edge less the insulator's, and that for electrons is the insulator's conduction edge less the channel's. By our own rule, the glass's valence edge passes over one filled level for every 20 anions, which in oxides usually puts it 0.2 to 0.7 eV under the highest, and with nitrogen can put it further. Its conduction edge passes over up to as many empty levels that are spread over fewer than ten atoms.", "run_times": ["r²SCAN and HSE06 on the channel's crystal in our DFT code (8 atoms): 40 s on 16 vCPUs (AMD EPYC).", "melt, quench and vibrations of the glass with PET-MAD, 6 runs (105 atoms): 1,273 to 3,228 s each on 4 vCPUs (AMD EPYC, Intel Xeon).", "r²SCAN relaxation of the glass in our DFT code, 6 runs (105 atoms): 143 to 1,404 s each on 16 vCPUs (AMD EPYC, Intel Xeon).", "levels of the glass in our DFT code, once with HSE06 and twice with dielectric-dependent PBE0, 6 runs (105 atoms): 282 to 732 s each on 16 vCPUs (AMD EPYC).", "melt and quench of the insulator on the channel with PET-MAD, 10 runs (224 atoms): 685 to 1,403 s each on 16 vCPUs (AMD EPYC, Intel Xeon).", "r²SCAN relaxation of the stack in our DFT code, 10 runs (224 atoms): 160 to 587 s each on 16 vCPUs (AMD EPYC, Intel Xeon)."]}